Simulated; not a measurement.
{"formula": "KSbH2Br8", "space_group": "P-1", "property": "spin–orbit splittings at the band edges", "method": {"name": "r²SCAN with spin–orbit coupling", "program": "dft", "known_error": "In our tests on 11 semiconductors with no atom heavier than tellurium, r²SCAN's split-off energies were typically 5% under the measured ones (in Carrier and Wei, arXiv:cond-mat/0403409), while its gaps are usually too narrow, and its spin splittings have had only one test against measurement (Sakano et al., arXiv:1205.3005)."}, "notes": ["The bands, and so the gap, were made self-consistent with spin–orbit coupling, with no atom moved.", "The crystal has an inversion, which with time reversal keeps every level twofold, so no band's spins are split.", "Coordinates of k are in the reciprocal axes of the conventional cell.", "The remaining notes are on the crystal's structure and ground state.", "The gap of a halide in r²SCAN+rVV10 is typically 25 to 35% too narrow, by our tests."], "caution": "The crystal's structure or ground state is in some doubt; see the notes after the results.", "structure": {"cell": {"a": 6.719, "b": 6.806, "c": 8.98, "alpha": 116.05, "beta": 94.42, "gamma": 98.92}, "sites": [["K", "1a", 0, 0, 0], ["Sb", "1b", 0, 0, 0.5], ["H", "2i", 0.4573, 0.5142, 0.7789], ["Br", "2i", 0.0429, 0.6902, 0.2113], ["Br", "2i", 0.1786, 0.8091, 0.6469], ["Br", "2i", 0.3486, 0.2282, 0.5078], ["Br", "2i", 0.513, 0.7219, 0.9342]], "relaxed_in": "r²SCAN+rVV10", "starting_structure": "a calculated one from the Alexandria database"}, "values": {"r²SCAN_gap_without_the_coupling_eV": 1.24, "r²SCAN_gap_with_the_coupling_eV": 1.24, "valence_top_at": "near k = (0.08, 0.08, −0.33)", "conduction_bottom_at": "Γ", "valence_spin_splitting_meV": 0, "valence_spin_splitting_coefficient_α_eV_Å": 0, "conduction_spin_splitting_meV": 0, "conduction_spin_splitting_coefficient_α_eV_Å": 0}, "ground_state": {"method": "r²SCAN+rVV10", "program": "dft", "energy_above_hull_meV_per_atom": 19, "magnetic_order": "none"}, "notes_on_the_results": {"notes": ["Without the coupling, neither edge is a threefold level that lies clear of the other bands, so no split-off energy is given.", "The remaining notes are on the crystal's structure and ground state.", "The crystal's relaxation moved far from the starting structure."]}, "run_times": {"this_property": ["r²SCAN single point (12 atoms, 36 k-points): 15 s on 4 vCPUs (Intel Xeon).", "r²SCAN single point (12 atoms, 120 k-points): 11 s on 16 vCPUs (Intel Xeon).", "r²SCAN single point with band energies (12 atoms, 36 k-points, bands at 130 k-points): 12 s on 16 vCPUs (Intel Xeon).", "r²SCAN single point with band energies, 2 runs (12 atoms, 36 k-points): 23 s (bands at 14 k-points) and 25 s (bands at 15 k-points) on 4 vCPUs (Intel Xeon).", "r²SCAN+SOC single point with band energies (12 atoms, 36 k-points, with a search for the band edges over many further k-points): 21 s on 16 vCPUs (Intel Xeon).", "Together these used 16 vCPU-minutes."]}}